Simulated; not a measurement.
{"formula": "MgTi2S4", "space_group": "C2", "property": "magnetic ground state among collinear orders", "method": {"name": "r²SCAN", "program": "dft", "known_error": "On metals with no moment on V to Ni or in an f shell in our tests, it told rightly whether a magnet has a net moment or is an antiferromagnet in 4 of 7, gave moments to 7 of 18 that have no magnetic order, and made weak magnets' moments several times too large. Its competing phases and elements may have used any of our builds. Put on one zero, their energies agreed within 0.13 meV per atom in nine of ten, but about one magnetic run in fifty ended in another state."}, "notes": ["The moments are spins alone, and a site's is that within a sphere whose radius is about 0.4 of its atom's shortest bond.", "A label such as Ti2 counts that element's sites, in the structure's order.", "Without a U, r²SCAN can turn an insulating sulfide or selenide with moments into a metal, as r²SCAN did GaV₄S₈ in our tests, though most such metals had no gap in HSE06 either.", "r²SCAN can give a metal moments that are too large, or that the real one lacks, and can choose the wrong order."], "caution": "Some of these results are doubtful; see the notes after them.", "values": {"magnetic_order": "antiferromagnetic", "kind_of_order_is_decided_in_this_method": true, "net_moment_μB_per_formula_unit": 0.0, "site_moments_μB": {"Ti2": [0.8, -0.8], "Ti1": [0.57, -0.57]}, "list_of_orders": [{"order": "the ground state's order (spins opposed in 3/10 of the Ti–Ti pairs at 3.56 Å, half at 3.61 Å, half at 6.14 Å and 2/3 at 6.17 Å)", "energy_meV_per_magnetic_atom": -0.6}, {"order": "parallel spins", "energy_meV_per_magnetic_atom": 0}, {"order": "spins opposed in 2/5 of the Ti–Ti pairs at 3.56 Å, all at 3.61 Å, all at 6.14 Å and 1/3 at 6.17 Å", "energy_meV_per_magnetic_atom": 7.2}, {"order": "spins opposed in 3/5 of the Ti–Ti pairs at 3.56 Å, all at 3.61 Å, all at 6.14 Å and 2/3 at 6.17 Å", "energy_meV_per_magnetic_atom": 8.3}]}, "structure": {"cell": {"a": 10.112, "b": 9.992, "c": 7.143, "beta": 134.78}, "sites": [["Mg", "4c", 0.2372, 0, 0.2373], ["Ti", "4c", 0.0093, 0.7388, 0.7607], ["Ti", "4c", 0.2332, 0.5021, 0.2271], ["S", "4c", 0.0003, 0.991, 0.738], ["S", "4c", 0.0024, 0.4927, 0.2538], ["S", "4c", 0.2382, 0.7495, 0.7363], ["S", "4c", 0.239, 0.7444, 0.2425]], "relaxed_in": "r²SCAN", "starting_structure": "a calculated one from the Alexandria database"}, "ground_state": {"method": "r²SCAN", "program": "dft", "energy_above_hull_meV_per_atom": 72}, "notes_on_the_results": {"notes": ["By their coarse meshes of k-points, the list's energies can be several meV off.", "The crystal's relaxation began in space group Imma with 14 atoms in the primitive cell, and didn't keep that symmetry.", "Another structure of this formula, one from Alexandria in space group C2/m, lies 37 meV per atom below the crystal.", "Spins are parallel out to 3.55 Å, and opposed in all of the Ti1–Ti1 pairs at 3.59 Å and in none of the Ti1–Ti2 pairs at 3.66 Å. The spins form (001) layers 2.4 to 2.7 Å apart, two up and two down.", "This is the lowest state found from 13 collinear starts. The list's distances and energies, per Ti, are from rougher runs with fewer k-points, on the structure to which parallel spins first relaxed. With the two compared states relaxed and with the full k-points, this state lies 11.0 meV per Ti below parallel spins. The list leaves out further states, from +9.6 up.", "This order ends lower than in the list, after a relaxation that shifts atoms by up to 0.15 Å.", "Parallel spins gain 11.0 meV per Ti by a distortion that changes the crystal's symmetry, to which an opposed order led, and the comparison allows for that."]}}